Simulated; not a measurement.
{"formula": "Ti2Ni2Sn", "space_group": "P4/mbm", "property": "optical response and colour of a metal", "method": {"name": "r²SCAN", "program": "dft", "known_error": "In our tests on 21 metals, its reflectance near 633 nm missed the measured one by 4 percentage points in the median, but by 19 to 28 in copper, TiN and AuAl₂, and in an earlier test by 38 in VN."}, "notes": ["The spectrum is that of independent particles, without local fields or spin–orbit coupling. The free electrons' damping isn't calculated, but taken as 0.1 eV. The transitions between bands are smeared by 0.1 eV, and their lifetimes, which would smooth peaks and dips, are left out.", "A reflectance is a flat surface's at normal incidence, and the colour is that of its mirror reflection in daylight. They and ε are means over polarisations. The film is free-standing and has that mean ε, and the sunlight is AM1.5G. The sphere is far smaller than the wavelength, and a value for a range is a mean over photon energy.", "The lowest plasmon is taken as the first energy at which ε₁ rises through zero with an ε₂ under 2, or under 5 if that zero is sharp. The strongest peak of energy loss can lie far higher. Over 8 eV ε₁ often grazes zero, so the plasmon can be many eV wide, and another zero could have counted. Its energy hasn't been tested against measurement."], "values": {"unscreened_plasma_energy_of_free_electrons_eV": 3.4, "least_unscreened_plasma_energy_over_polarisations_eV": 2.21, "polarisation_of_plasmon_and_onset": "along c", "lowest_plasmon_eV": 16.13, "interband_onset_eV": null, "reflectance_percent": {"450 nm": 56, "550 nm": 56, "633 nm": 59, "650 nm": 59}, "permittivity_at_633_nm": {"ε1": 0.9, "ε2": 31}, "interband_ε2": {"0.5 eV": 27, "0.75 eV": 48, "1 eV": 42, "1.25 eV": 29, "1.5 eV": 31, "2 eV": 30, "3 eV": 18, "5 eV": 9.9}, "colour_CIELAB": {"L*": 80, "a*": 3, "b*": 1, "C*": 3}, "sunlight_absorbed_by_an_opaque_piece_percent": 41, "daylight_through_a_10_nm_film_percent": 18, "width_of_hyperbolic_range_eV": 0.07, "absorption_of_a_small_sphere_in_water_um2_per_um3": {"400 to 700 nm": 12, "700 to 1350 nm": 3.9}, "mean_interband_ε2_from_800_to_2500_nm": 37}, "structure": {"cell": {"a": 6.84, "c": 3.149}, "sites": [["Ti", "4g", 0.1654, 0.6654, 0], ["Ni", "4h", 0.374, 0.874, 0.5], ["Sn", "2b", 0, 0, 0.5]], "relaxed_in": "r²SCAN", "starting_structure": "a calculated one from the Alexandria database"}, "ground_state": {"method": "r²SCAN", "program": "dft", "energy_above_hull_meV_per_atom": 43, "magnetic_order": "none"}, "notes_on_the_results": {"notes": ["The free electrons' plasma energy is 3.40 eV (2.2 across c and 5.0 along c). The plasmon is given for light polarised along c, where the crystal conducts best. That polarisation's ε₁ first rises through zero at 1.58 eV, but with an ε₂ of 15 that is too damped to count as a plasmon. The lowest zero that is sharp, or has little loss, is the plasmon at 16.13 eV.", "Up to 8 eV, the mean ε₂ of the transitions between bands has a local peak of 47 at 0.8 eV. For light polarised along c, the ε₂ of the transitions between bands is already over 1 at 0.3 eV, the lowest energy that is looked at, so no onset is given. A clear window, in which it stays under 1 just above the plasmon, is looked for only where the plasmon lies under 5 eV.", "At 633 nm, by axis, ε is −2.3 + 36i across c and 7.3 + 21i along c. Depending on the polarisation, it reflects 64% across c and 50% along c, a contrast of 14 points.", "The absorption of a small sphere of it in water has no strong, clear peak between 0.5 and 5 eV, but rises to 59 μm² per μm³ by 5 eV. The sphere's plasmon needs ε₁ near −3.5 and a small ε₂.", "From 0.39 eV to 0.46 eV the crystal is hyperbolic: ε₁ is negative for one polarisation and positive for another, and in both larger in size than ε₂. The loss matters least at 0.41 eV, where ε is 29 + 24i across c and −91 + 71i along c. Its lower end is set by the positive ε₁, and just beyond it ε is 24 + 25i across c. Its upper end is set by the negative ε₁, and just beyond it ε is −60 + 61i along c.", "The remaining notes are on the crystal's structure and ground state.", "Another structure of this formula, one built by analogy in space group P4_2/mnm, lies 30 meV per atom below the crystal."]}, "run_times": {"this_property": ["r²SCAN single point with independent-particle optics (10 atoms, 400 k-points, 200-point k-mesh for the optics, 162 bands, k·p interpolation between the k-points): 3.9 min on 4 vCPUs (Intel Xeon)."]}}